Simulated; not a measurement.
{"property": "adsorption energy", "adsorbate": "H2O", "adsorbate_name": "water", "adsorbate_formula": "H2O", "surface": "Mo(110), with half a layer of O in threefold hollows (2×1)", "series": ["Adsorption of the hydrides of C, N, O and F on Mo(110), with half a layer of O in threefold hollows (2×1), changing the element", "Adsorption of water and the alcohols, ROH, on Mo(110), with half a layer of O in threefold hollows (2×1), changing the group R", "Adsorption of oxidants on Mo(110), with half a layer of O in threefold hollows (2×1), changing the oxidant", "Adsorption of H2O on metals with adsorbed O, changing the metal, with its usual cover of O", "Adsorption of H2O on the metals, nitrides and oxides that meet in selective deposition, changing the surface"], "definition": "The energy of the slab with one adsorbate, less those of the relaxed clean slab and the free adsorbate, so that a negative one means binding. It has no zero-point, thermal or spin–orbit term.", "method": "Plane-wave PAW DFT, with a dipole correction and Gaussian smearing of 0.2 eV, extrapolated to none. r²SCAN+rVV10 relaxed the slabs at a cutoff of 570 eV with a Γ-centred 3×3 mesh. rev-vdW-DF2, vdW-DF2 and RPBE each relaxed the lowest structure and its references again, with no search of its own (so a looser form may be lower in it) and with the slab scaled to its own lattice, at 510 eV (570 for vdW-DF2). The free adsorbate is in a box, at Γ with 0.01 eV of smearing. The DFT code's cutoffs are the middle of a smooth edge, and its single points have its search for lower electronic states. The slab's runs have no spin.", "slab": "The slab was cut from the bulk crystal, with 4 atomic layers. The lowest 2 are held at the bulk's places. Its cell has 64 Mo and 8 O, and one adsorbate on one side, which is 0.89 per nm².", "search": "The learned potential PET-MAD with D3 and another learned potential proposed poses from 208 starts and 24 further moves. DFT took a few steps in 10 trials, and went on to relax 4. The search was for the whole molecule, and didn't look for its reactions, whose products may lie much lower. Starts were put in contact, so a barrier may lie between the gas and a structure here.", "known_errors": "This sort of face wasn't checked against measurements. On others r²SCAN+rVV10 mostly bound small adsorbates too strongly, with mean errors of 23% for atoms, radicals and CO on bare metals, 31% for other molecules there and 41% on bare conducting compounds. Against the RPA on its own structures, on Cu, Ru, Mo and TiN, r²SCAN+rVV10 bound molecules more strongly by 0.42 eV on average (44%, in 38 cases), and atoms and radicals by 0.45 eV (12%, in 17). rev-vdW-DF2 did so by 21% and 13%. In 70 random cases, two searches that were at least as thorough as this one differed by over 0.05 eV in five (by up to 1.2 eV, or about 50%), and in a sixth only one of them found a minimum with the molecule whole. So a lower structure is missed in a few per cent or more. In 25 cases, 1.3 to 2 times the area moved the energy by 0.02 eV on average (1%), and 0.19 at most. On ten metallic faces two more held layers moved CO's and O's energies by 0.06 eV on average (2%), and by 0.13 at most.", "notes": ["The pattern of O is borrowed from W(110)."], "adsorption_energy_eV": {"r²SCAN+rVV10": -0.78, "rev-vdW-DF2": -0.67, "vdW-DF2": -0.55, "RPBE": -0.23}, "agreement": "The 4 functionals agree on the sign. They span 0.55 eV, or 71% of r²SCAN+rVV10's value.", "in_r²SCAN+rVV10": {"geometry": {"about": "A bond here is a distance within 0.4 Å of the sum of two covalent radii, or 0.3 Å with H.", "binding": "Its O is bonded to 1 Mo of the surface.", "bonds_to_the_surface": {"adsorbate O (which had bonds to 2 H) to surface Mo (which had 1 O among its neighbours)": {"ang": [2.32], "bond_index_ICOBI": [0.23]}}, "height_of_its_lowest_O_over_the_outermost_O_ang": 1.16, "its_most_changed_bonds_free_and_adsorbed_ang": {"O–H": [[0.96, 0.972], [0.96, 0.966]]}, "angles_free_and_adsorbed_deg": {"at its bonded O": [[104.4], [108.9]]}, "largest_move_in_the_slab_but_for_H_ang": {"Mo": 0.11}, "shortest_distance_to_its_periodic_images_ang": 9.85}, "parts_of_the_energy_eV": {"straining_the_slab": 0.12, "straining_the_adsorbate": 0.02, "joining_the_two_in_those_shapes": -0.92}, "rVV10's_term_within_the_whole_eV": -0.15, "bader_charges_e": {"net_on_the_adsorbate's_atoms": 0.05, "at_its_closest_bonds_before_and_after": {"adsorbate O (which had bonds to 2 H)": [-1.14, -1.2], "surface Mo (which had 1 O among its neighbours)": [0.37, 0.51]}}, "dipole_of_the_free_adsorbate_debye": 1.84, "work_function_clean_and_covered_eV": [5.17, 4.53], "d_band_centre_of_the_clean_site_from_the_fermi_level_eV": {"Mo": -0.37}, "vibrations": {"about": "Harmonic and unscaled. The slab is fixed but for atoms bonded to the adsorbate (unless 6.5 or more times as heavy as their partner), so some modes are partly the slab's. The zero-point change is with all of it fixed. The adsorbed list has only modes with over 12% of their kinetic energy on the adsorbate. Modes against the surface are rough, and those under 100 cm⁻¹ aren't listed.", "free_per_cm": [3914, 3808, 1639], "adsorbed_per_cm": [3790, 3630, 1557, 607, 448, 275, 242, 164, 147, 142], "change_of_zero_point_energy_on_adsorption_eV": 0.09}, "other_relaxed_structures": [{"binding": "Its O is bonded to 1 Mo of the surface.", "closest_bonds": ["adsorbate O (which had bonds to 2 H) to surface Mo (which had 1 O among its neighbours), 2.31 Å"], "energy_from_the_same_zero_eV": -0.75}, {"binding": "Its O is bonded to 2 Mo of the surface.", "closest_bonds": ["adsorbate O (which had bonds to 2 H) to surface Mo (which had 2 O among its neighbours), 2.40 Å", "adsorbate O (which had bonds to 2 H) to surface Mo (which had 1 O among its neighbours), 2.57 Å"], "energy_from_the_same_zero_eV": -0.73}, {"binding": "Its O is bonded to 1 Mo of the surface. It donates 1 hydrogen bond.", "closest_bonds": ["adsorbate O (which had bonds to 2 H) to surface Mo (which had 1 O among its neighbours), 2.36 Å"], "energy_from_the_same_zero_eV": -0.71}], "structure": {"about": "In Å, from the slab's nearest atom, with z along the outward normal.", "cell_ang": [[10.891, 0.0, 0.0], [-3.63, 10.268, 0.0], [0.0, 0.0, 25.0]], "adsorbate": ["O -2.06 -1.00 1.13", "H -1.21 -0.72 1.51", "H -2.31 -1.84 1.53"], "nearest_atoms_of_the_slab": ["O 0.00 0.00 0.00", "Mo -1.53 -0.93 -1.12", "O -4.61 -2.62 -0.03", "Mo -4.12 -0.99 -1.17", "O 0.81 -2.61 -0.02", "Mo -3.20 -3.57 -1.17", "O -0.99 2.51 -0.04", "Mo -2.40 1.69 -1.24", "Mo -0.60 -3.45 -1.22", "Mo 1.35 -0.99 -1.15", "O -5.53 -0.05 -0.04"]}}, "as_the_other_functionals_relaxed_it": {"rev-vdW-DF2": {"lattice_longer_by_percent": 0.1, "bond_from_its_O_to_Mo_ang": 2.33}, "vdW-DF2": {"lattice_longer_by_percent": 2.7, "bond_from_its_O_to_Mo_ang": 2.44}, "RPBE": {"lattice_longer_by_percent": 1.0, "bond_from_its_O_to_Mo_ang": 2.46}}, "orbital_levels_from_the_vacuum_eV": {"about": "An empty level within 1.2 eV of the vacuum is left out.", "r²SCAN+rVV10": {"free_adsorbate": {"highest_filled": -7.59}}}, "runs_below": "They are those on the slab with its adsorbate, and any that ran out of memory. The references' had like inputs, and are left out with their warnings. The first steps were stopped after six on purpose, which the DFT code can call a failure.", "run_times": ["relaxations with a learned potential, and not DFT (75 atoms): 10 s on one shared H100.", "search for poses with the learned potential PET-MAD-S 1.6.0 and D3 (75 atoms): 468 s on 16 vCPUs (AMD EPYC).", "r²SCAN+rVV10 first steps from several poses in the DFT code, 3 runs (75 atoms): 872 to 1,440 s each on 8 vCPUs (AMD EPYC).", "r²SCAN+rVV10 relaxation (75 atoms): 243 s on 8 vCPUs (AMD EPYC).", "r²SCAN+rVV10 forces at displaced structures, for vibrations, in the DFT code (75 atoms): 3,198 s on 8 vCPUs (AMD EPYC).", "run in the DFT code that needed more memory, 2 runs: 439 to 453 s each on 8 vCPUs (AMD EPYC).", "r²SCAN+rVV10 single point (75 atoms): 447 s on 16 vCPUs (AMD EPYC).", "r²SCAN+rVV10 single point, 3 runs (75 atoms): 516 to 790 s each on 8 vCPUs (AMD EPYC, Intel Xeon).", "rev-vdW-DF2 relaxation (75 atoms): 294 s on 8 vCPUs (AMD EPYC).", "rev-vdW-DF2 single point (75 atoms): 113 s on 8 vCPUs (AMD EPYC).", "vdW-DF2 relaxation (75 atoms): 612 s on 8 vCPUs (AMD EPYC).", "vdW-DF2 single point (75 atoms): 163 s on 8 vCPUs (AMD EPYC).", "RPBE relaxation (75 atoms): 270 s on 8 vCPUs (AMD EPYC).", "RPBE single point (75 atoms): 107 s on 8 vCPUs (AMD EPYC)."]}